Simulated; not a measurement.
{"series": "ZrO2 with 2 X on cation sites and 1 W on cation sites, in a cell of 32 formula units, stress-free", "what_changes": "the element X", "about": "These values are gathered from the members' own records, and the series may have further members that aren't given here. A pair of members is compared in the methods that have both. The methods disagree on it if two put it in opposite orders, each by more than any stated margin, and it's otherwise too close to tell if one is within that margin. Signs are counted likewise. A percentage is null where the mean size is within the margin. Agreement between methods doesn't show that they're right.", "quantities": [{"quantity": "the monoclinic (P2₁/c) phase's energy over the polar phase's, in meV per formula unit", "methods_and_checks": ["DFT, from structures that the learned potential PET-MAD proposed. Each semilocal functional has its own relaxations, and any other method is a single point on those of r²SCAN+rVV10. The nearest checks against measurements follow, for r²SCAN+rVV10. The tetragonal phase's energy over the monoclinic's at 0 K, against the heats of that change in hot HfO2 and ZrO2: 28% too high on 2 values (mark 30%); the change is 98% off. This missed our marks. Whether the dopants with which one lab found a high remanent polarisation (Y, La, Sr, Ba, Nd, Sm and Er) favour polar over monoclinic HfO2, at 6.25%, more than those with a low one (Al, Ga, In, Mg, Co and Ni): 42 of 42 pairs go the right way. This met our marks. The order within either group wasn't tested. Which way HfO2's phases move with more Y, Sr, Ba, Mg or Ce, against experiment: 5 of 6 go the right way. This met our marks. The wrong one is Mg's."], "members": [{"member": "Al", "r²SCAN+rVV10": -27.8, "r²SCAN": -40.3, "PBEsol": -46.5, "LDA": -34.4, "HSE06": -53.2}, {"member": "Sc", "r²SCAN+rVV10": -33.3, "r²SCAN": -48.9, "PBEsol": -51.7, "LDA": -39.1, "HSE06": -60.2}, {"member": "Y", "r²SCAN+rVV10": -26.7, "r²SCAN": -42.2, "PBEsol": -45.1, "LDA": -32.2, "HSE06": -53.1}, {"member": "La", "r²SCAN+rVV10": -14.1, "r²SCAN": -28.5, "PBEsol": -32.2, "LDA": -18.9, "HSE06": -39.0}], "agreement": {"margin": 2.0, "all methods": {"on_each_member's_sign": {"agree": 4, "disagree": 0}, "on_each_pair's_order": {"agree": 5, "disagree": 0, "too_close_to_tell": 1}}, "r²SCAN against r²SCAN+rVV10": {"on_each_member's_sign": {"agree": 4, "disagree": 0}, "on_each_pair's_order": {"agree": 5, "disagree": 0, "too_close_to_tell": 1}, "mean_difference": -14.5, "mean_absolute_difference_as_percent_of_the_mean_size": 56.9, "mean_absolute_difference_in_changes_between_members_as_percent_of_their_mean_size": 17.7}, "PBEsol against r²SCAN+rVV10": {"on_each_member's_sign": {"agree": 4, "disagree": 0}, "on_each_pair's_order": {"agree": 5, "disagree": 0, "too_close_to_tell": 1}, "mean_difference": -18.4, "mean_absolute_difference_as_percent_of_the_mean_size": 72.2, "mean_absolute_difference_in_changes_between_members_as_percent_of_their_mean_size": 3.1}, "LDA against r²SCAN+rVV10": {"on_each_member's_sign": {"agree": 4, "disagree": 0}, "on_each_pair's_order": {"agree": 5, "disagree": 0, "too_close_to_tell": 1}, "mean_difference": -5.68, "mean_absolute_difference_as_percent_of_the_mean_size": 22.3, "mean_absolute_difference_in_changes_between_members_as_percent_of_their_mean_size": 9.7}, "HSE06 against r²SCAN+rVV10": {"on_each_member's_sign": {"agree": 4, "disagree": 0}, "on_each_pair's_order": {"agree": 5, "disagree": 0, "too_close_to_tell": 1}, "mean_difference": -25.9, "mean_absolute_difference_as_percent_of_the_mean_size": 101.7, "mean_absolute_difference_in_changes_between_members_as_percent_of_their_mean_size": 11.9}}}, {"quantity": "the tetragonal (P4₂/nmc) phase's energy over the polar phase's, in meV per formula unit", "methods_and_checks": ["DFT, from structures that the learned potential PET-MAD proposed. Each semilocal functional has its own relaxations, and any other method is a single point on those of r²SCAN+rVV10. The nearest checks against measurements follow, for r²SCAN+rVV10. The tetragonal phase's energy over the monoclinic's at 0 K, against the heats of that change in hot HfO2 and ZrO2: 28% too high on 2 values (mark 30%); the change is 98% off. This missed our marks. Whether the dopants with which one lab found a high remanent polarisation (Y, La, Sr, Ba, Nd, Sm and Er) favour polar over monoclinic HfO2, at 6.25%, more than those with a low one (Al, Ga, In, Mg, Co and Ni): 42 of 42 pairs go the right way. This met our marks. The order within either group wasn't tested. Which way HfO2's phases move with more Y, Sr, Ba, Mg or Ce, against experiment: 5 of 6 go the right way. This met our marks. The wrong one is Mg's."], "members": [{"member": "Al", "note": "Its own record lists a doubt. The cell that is listed as tetragonal is so only on average. It has distorted with the cell's own period, and only 66% of the Hf and Zr that could have eight bonds keep them. An undistorted tetragonal phase would lie higher.", "r²SCAN+rVV10": -13.9, "r²SCAN": -12.7, "PBEsol": -8.9, "LDA": -13.9, "HSE06": -11.5}, {"member": "Sc", "r²SCAN+rVV10": 22.8, "r²SCAN": 24.6, "PBEsol": 23.4, "LDA": 9.8, "HSE06": 26.3}, {"member": "Y", "r²SCAN+rVV10": 7.8, "r²SCAN": 11.2, "PBEsol": 2.6, "LDA": -12.0, "HSE06": 11.9}, {"member": "La", "r²SCAN+rVV10": -9.3, "r²SCAN": -5.2, "PBEsol": -7.8, "LDA": -21.1, "HSE06": -5.0}], "agreement": {"margin": 2.0, "all methods": {"on_each_member's_sign": {"agree": 3, "disagree": 1}, "on_each_pair's_order": {"agree": 4, "disagree": 1, "too_close_to_tell": 1}}, "r²SCAN against r²SCAN+rVV10": {"on_each_member's_sign": {"agree": 4, "disagree": 0}, "on_each_pair's_order": {"agree": 6, "disagree": 0}, "mean_difference": 2.63, "mean_absolute_difference_as_percent_of_the_mean_size": 19.5, "mean_absolute_difference_in_changes_between_members_as_percent_of_their_mean_size": 8.1}, "PBEsol against r²SCAN+rVV10": {"on_each_member's_sign": {"agree": 4, "disagree": 0}, "on_each_pair's_order": {"agree": 5, "disagree": 0, "too_close_to_tell": 1}, "mean_difference": 0.475, "mean_absolute_difference_as_percent_of_the_mean_size": 22.9, "mean_absolute_difference_in_changes_between_members_as_percent_of_their_mean_size": 24.8}, "LDA against r²SCAN+rVV10": {"on_each_member's_sign": {"agree": 3, "disagree": 1}, "on_each_pair's_order": {"agree": 4, "disagree": 1, "too_close_to_tell": 1}, "mean_difference": -11.2, "mean_absolute_difference_as_percent_of_the_mean_size": 82.9, "mean_absolute_difference_in_changes_between_members_as_percent_of_their_mean_size": 47.6}, "HSE06 against r²SCAN+rVV10": {"on_each_member's_sign": {"agree": 4, "disagree": 0}, "on_each_pair's_order": {"agree": 6, "disagree": 0}, "mean_difference": 3.58, "mean_absolute_difference_as_percent_of_the_mean_size": 26.6, "mean_absolute_difference_in_changes_between_members_as_percent_of_their_mean_size": 5.0}}}, {"quantity": "the polar phase's gap, in eV", "methods_and_checks": ["DFT, from structures that the learned potential PET-MAD proposed. Each semilocal functional has its own relaxations, and any other method is a single point on those of r²SCAN+rVV10. The gap counts a defect's level. The nearest checks against measurements follow. The HSE06 gap, against a film of Hf0.5Zr0.5O2: 6% too high on 1 value (mark 10%). This met our marks."], "members": [{"member": "Al", "r²SCAN+rVV10": 3.07, "r²SCAN": 3.13, "PBEsol": 2.68, "LDA": 2.62, "HSE06": 4.12}, {"member": "Sc", "r²SCAN+rVV10": 2.97, "r²SCAN": 3.0, "PBEsol": 2.6, "LDA": 2.57, "HSE06": 4.02}, {"member": "Y", "r²SCAN+rVV10": 2.96, "r²SCAN": 2.99, "PBEsol": 2.59, "LDA": 2.56, "HSE06": 4.01}, {"member": "La", "r²SCAN+rVV10": 3.0, "r²SCAN": 3.09, "PBEsol": 2.63, "LDA": 2.59, "HSE06": 4.05}], "agreement": {"margin": 0.03, "all methods": {"on_each_member's_sign": {"agree": 4, "disagree": 0}, "on_each_pair's_order": {"agree": 2, "disagree": 0, "too_close_to_tell": 4}}, "r²SCAN against r²SCAN+rVV10": {"on_each_member's_sign": {"agree": 4, "disagree": 0}, "on_each_pair's_order": {"agree": 4, "disagree": 0, "too_close_to_tell": 2}, "mean_difference": 0.0525, "mean_absolute_difference_as_percent_of_the_mean_size": 1.7, "mean_absolute_difference_in_changes_between_members_as_percent_of_their_mean_size": 58.3}, "PBEsol against r²SCAN+rVV10": {"on_each_member's_sign": {"agree": 4, "disagree": 0}, "on_each_pair's_order": {"agree": 4, "disagree": 0, "too_close_to_tell": 2}, "mean_difference": -0.375, "mean_absolute_difference_as_percent_of_the_mean_size": 12.5, "mean_absolute_difference_in_changes_between_members_as_percent_of_their_mean_size": 16.7}, "LDA against r²SCAN+rVV10": {"on_each_member's_sign": {"agree": 4, "disagree": 0}, "on_each_pair's_order": {"agree": 2, "disagree": 0, "too_close_to_tell": 4}, "mean_difference": -0.415, "mean_absolute_difference_as_percent_of_the_mean_size": 13.8, "mean_absolute_difference_in_changes_between_members_as_percent_of_their_mean_size": 44.4}, "HSE06 against r²SCAN+rVV10": {"on_each_member's_sign": {"agree": 4, "disagree": 0}, "on_each_pair's_order": {"agree": 4, "disagree": 0, "too_close_to_tell": 2}, "mean_difference": 1.05, "mean_absolute_difference_as_percent_of_the_mean_size": 35.0, "mean_absolute_difference_in_changes_between_members_as_percent_of_their_mean_size": 0.0}}}, {"quantity": "the barrier to uniform reversal by the tetragonal structure, in meV per formula unit", "methods_and_checks": ["DFT, from structures that the learned potential PET-MAD proposed. Each semilocal functional has its own relaxations, and any other method is a single point on those of r²SCAN+rVV10. A barrier is its top over the starting state, so it leaves out the larger climb from any lower structure on the way. Barriers have no measured values. The nearest checks against measurements follow, for r²SCAN+rVV10. The steepest slope of a uniform reversal's energy against its polarisation, on the route where it's least, against the coercive fields along c of (111) HfO2 films with Ce, Y or Zr: 7.7 times as large on 5 values (mark 50%). This missed our marks. Films switch by nuclei and moving walls."], "members": [{"member": "Al", "r²SCAN+rVV10": 25.2, "r²SCAN": 24.7, "PBEsol": 25.8, "LDA": 26.0, "HSE06": 24.7}, {"member": "Sc", "r²SCAN+rVV10": 37.6, "r²SCAN": 40.7, "PBEsol": 37.1, "LDA": 36.4, "HSE06": 34.5}, {"member": "Y", "note": "Its own record lists a doubt. In PBEsol the band by the tetragonal structure settled on another way than in r²SCAN+rVV10, so its top (37.0 meV per formula unit) isn't counted as this route's barrier.", "r²SCAN+rVV10": 31.5, "r²SCAN": 29.3, "LDA": 36.7, "HSE06": 27.9}, {"member": "La", "r²SCAN+rVV10": 23.0, "r²SCAN": 21.5, "PBEsol": 23.3, "LDA": 23.5, "HSE06": 18.6}], "agreement": {"margin": 2.0, "all methods": {"on_each_member's_sign": {"agree": 4, "disagree": 0}, "on_each_pair's_order": {"agree": 5, "disagree": 0, "too_close_to_tell": 1}}, "r²SCAN against r²SCAN+rVV10": {"on_each_member's_sign": {"agree": 4, "disagree": 0}, "on_each_pair's_order": {"agree": 6, "disagree": 0}, "mean_difference": -0.275, "mean_absolute_difference_as_percent_of_the_mean_size": 6.2, "mean_absolute_difference_in_changes_between_members_as_percent_of_their_mean_size": 33.7}, "LDA against r²SCAN+rVV10": {"on_each_member's_sign": {"agree": 4, "disagree": 0}, "on_each_pair's_order": {"agree": 5, "disagree": 0, "too_close_to_tell": 1}, "mean_difference": 1.33, "mean_absolute_difference_as_percent_of_the_mean_size": 6.6, "mean_absolute_difference_in_changes_between_members_as_percent_of_their_mean_size": 38.9}, "HSE06 against r²SCAN+rVV10": {"on_each_member's_sign": {"agree": 4, "disagree": 0}, "on_each_pair's_order": {"agree": 6, "disagree": 0}, "mean_difference": -2.9, "mean_absolute_difference_as_percent_of_the_mean_size": 9.9, "mean_absolute_difference_in_changes_between_members_as_percent_of_their_mean_size": 24.4}, "PBEsol against r²SCAN+rVV10": {"on_each_member's_sign": {"agree": 3, "disagree": 0}, "on_each_pair's_order": {"agree": 3, "disagree": 0}, "mean_difference": 0.133, "mean_absolute_difference_as_percent_of_the_mean_size": 1.6, "mean_absolute_difference_in_changes_between_members_as_percent_of_their_mean_size": 7.5}}}, {"quantity": "the barrier to uniform reversal across the cation planes, in meV per formula unit", "methods_and_checks": ["DFT, from structures that the learned potential PET-MAD proposed. Each semilocal functional has its own relaxations, and any other method is a single point on those of r²SCAN+rVV10. A barrier is its top over the starting state, so it leaves out the larger climb from any lower structure on the way. Barriers have no measured values. The nearest checks against measurements follow, for r²SCAN+rVV10. The steepest slope of a uniform reversal's energy against its polarisation, on the route where it's least, against the coercive fields along c of (111) HfO2 films with Ce, Y or Zr: 7.7 times as large on 5 values (mark 50%). This missed our marks. Films switch by nuclei and moving walls."], "members": [{"member": "Al", "r²SCAN+rVV10": 136.1, "r²SCAN": 151.5, "PBEsol": 136.6, "LDA": 128.8, "HSE06": 173.1}, {"member": "Sc", "r²SCAN+rVV10": 130.0, "r²SCAN": 142.7, "PBEsol": 134.8, "LDA": 131.2, "HSE06": 163.6}, {"member": "Y", "r²SCAN+rVV10": 128.8, "r²SCAN": 141.6, "PBEsol": 133.9, "LDA": 130.7, "HSE06": 162.5}, {"member": "La", "r²SCAN+rVV10": 122.6, "r²SCAN": 137.6, "PBEsol": 126.1, "LDA": 123.4, "HSE06": 154.8}], "agreement": {"margin": 2.0, "all methods": {"on_each_member's_sign": {"agree": 4, "disagree": 0}, "on_each_pair's_order": {"agree": 3, "disagree": 1, "too_close_to_tell": 2}}, "r²SCAN against r²SCAN+rVV10": {"on_each_member's_sign": {"agree": 4, "disagree": 0}, "on_each_pair's_order": {"agree": 5, "disagree": 0, "too_close_to_tell": 1}, "mean_difference": 14.0, "mean_absolute_difference_as_percent_of_the_mean_size": 10.8, "mean_absolute_difference_in_changes_between_members_as_percent_of_their_mean_size": 24.7}, "PBEsol against r²SCAN+rVV10": {"on_each_member's_sign": {"agree": 4, "disagree": 0}, "on_each_pair's_order": {"agree": 4, "disagree": 0, "too_close_to_tell": 2}, "mean_difference": 3.48, "mean_absolute_difference_as_percent_of_the_mean_size": 2.7, "mean_absolute_difference_in_changes_between_members_as_percent_of_their_mean_size": 36.2}, "LDA against r²SCAN+rVV10": {"on_each_member's_sign": {"agree": 4, "disagree": 0}, "on_each_pair's_order": {"agree": 3, "disagree": 1, "too_close_to_tell": 2}, "mean_difference": -0.85, "mean_absolute_difference_as_percent_of_the_mean_size": 2.2, "mean_absolute_difference_in_changes_between_members_as_percent_of_their_mean_size": 67.1}, "HSE06 against r²SCAN+rVV10": {"on_each_member's_sign": {"agree": 4, "disagree": 0}, "on_each_pair's_order": {"agree": 5, "disagree": 0, "too_close_to_tell": 1}, "mean_difference": 34.1, "mean_absolute_difference_as_percent_of_the_mean_size": 26.4, "mean_absolute_difference_in_changes_between_members_as_percent_of_their_mean_size": 34.8}}}, {"quantity": "the barrier on the lowest free path found, in meV per formula unit", "methods_and_checks": ["DFT, from structures that the learned potential PET-MAD proposed. Each semilocal functional has its own relaxations, and any other method is a single point on those of r²SCAN+rVV10. A barrier is its top over the starting state, so it leaves out the larger climb from any lower structure on the way. On a free path the rows of atoms needn't reverse in step, so its barrier depends on the cell's size. The main method is r²SCAN+rVV10. The other methods have only the saddle that is highest in the main one. Barriers have no measured values. The nearest checks against measurements follow, for r²SCAN+rVV10. The steepest slope of a uniform reversal's energy against its polarisation, on the route where it's least, against the coercive fields along c of (111) HfO2 films with Ce, Y or Zr: 7.7 times as large on 5 values (mark 50%). This missed our marks. Films switch by nuclei and moving walls."], "members": [{"member": "Al", "r²SCAN+rVV10": 8.8, "r²SCAN": 6.4, "PBEsol": 11.9, "LDA": 15.7, "HSE06": 6.2}, {"member": "Sc", "r²SCAN+rVV10": 32.0, "r²SCAN": 28.4, "PBEsol": 32.4, "LDA": 31.3, "HSE06": 26.7}, {"member": "Y", "r²SCAN+rVV10": 23.5, "r²SCAN": 20.4, "PBEsol": 24.1, "LDA": 23.3, "HSE06": 18.3}, {"member": "La", "note": "Its own record lists a doubt. On the free path HSE06 has only a point at the r²SCAN+rVV10 top, and is much lower there. Its own top may lie elsewhere on that path and be higher.", "r²SCAN+rVV10": 14.1, "r²SCAN": 11.4, "PBEsol": 14.6, "LDA": 15.6, "HSE06": 8.7}], "agreement": {"margin": 2.0, "all methods": {"on_each_member's_sign": {"agree": 4, "disagree": 0}, "on_each_pair's_order": {"agree": 5, "disagree": 0, "too_close_to_tell": 1}}, "r²SCAN against r²SCAN+rVV10": {"on_each_member's_sign": {"agree": 4, "disagree": 0}, "on_each_pair's_order": {"agree": 6, "disagree": 0}, "mean_difference": -2.95, "mean_absolute_difference_as_percent_of_the_mean_size": 15.1, "mean_absolute_difference_in_changes_between_members_as_percent_of_their_mean_size": 5.1}, "PBEsol against r²SCAN+rVV10": {"on_each_member's_sign": {"agree": 4, "disagree": 0}, "on_each_pair's_order": {"agree": 6, "disagree": 0}, "mean_difference": 1.15, "mean_absolute_difference_as_percent_of_the_mean_size": 5.9, "mean_absolute_difference_in_changes_between_members_as_percent_of_their_mean_size": 10.4}, "LDA against r²SCAN+rVV10": {"on_each_member's_sign": {"agree": 4, "disagree": 0}, "on_each_pair's_order": {"agree": 5, "disagree": 0, "too_close_to_tell": 1}, "mean_difference": 1.88, "mean_absolute_difference_as_percent_of_the_mean_size": 11.9, "mean_absolute_difference_in_changes_between_members_as_percent_of_their_mean_size": 31.0}, "HSE06 against r²SCAN+rVV10": {"on_each_member's_sign": {"agree": 4, "disagree": 0}, "on_each_pair's_order": {"agree": 6, "disagree": 0}, "mean_difference": -4.62, "mean_absolute_difference_as_percent_of_the_mean_size": 23.6, "mean_absolute_difference_in_changes_between_members_as_percent_of_their_mean_size": 10.8}}}, {"quantity": "the polarisation that reverses by the tetragonal structure, in μC/cm²", "methods_and_checks": ["DFT, from structures that the learned potential PET-MAD proposed. Each semilocal functional has its own relaxations, and any other method is a single point on those of r²SCAN+rVV10. The nearest checks against measurements follow, for r²SCAN+rVV10. The polarisation by the tetragonal route, against spontaneous ones inferred from Y-doped HfO2 films: 12% off on 3 values (mark 20%). This met our marks. That polarisation, against √3 times the remanent one of (111) HfO2 films with Ce, Y or Zr: 2.1 times as large on 5 values (mark 20%); the changes are 46% off; 2 of 2 go the right way. This missed our marks. A remanent value counts only the part of a film that is polar and switches."], "members": [{"member": "Al", "r²SCAN+rVV10": 43.9, "r²SCAN": 40.8, "PBEsol": 45.6, "LDA": 51.2}, {"member": "Sc", "r²SCAN+rVV10": 53.3, "r²SCAN": 50.8, "PBEsol": 53.9, "LDA": 56.3}, {"member": "Y", "r²SCAN+rVV10": 52.5, "r²SCAN": 50.0, "PBEsol": 53.2, "LDA": 55.4}, {"member": "La", "r²SCAN+rVV10": 50.7, "r²SCAN": 44.7, "PBEsol": 51.3, "LDA": 53.5}], "agreement": {"margin": 0.3, "all methods": {"on_each_member's_sign": {"agree": 4, "disagree": 0}, "on_each_pair's_order": {"agree": 6, "disagree": 0}}, "r²SCAN against r²SCAN+rVV10": {"on_each_member's_sign": {"agree": 4, "disagree": 0}, "on_each_pair's_order": {"agree": 6, "disagree": 0}, "mean_difference": -3.53, "mean_absolute_difference_as_percent_of_the_mean_size": 7.0, "mean_absolute_difference_in_changes_between_members_as_percent_of_their_mean_size": 37.0}, "PBEsol against r²SCAN+rVV10": {"on_each_member's_sign": {"agree": 4, "disagree": 0}, "on_each_pair's_order": {"agree": 6, "disagree": 0}, "mean_difference": 0.9, "mean_absolute_difference_as_percent_of_the_mean_size": 1.8, "mean_absolute_difference_in_changes_between_members_as_percent_of_their_mean_size": 11.3}, "LDA against r²SCAN+rVV10": {"on_each_member's_sign": {"agree": 4, "disagree": 0}, "on_each_pair's_order": {"agree": 6, "disagree": 0}, "mean_difference": 4.0, "mean_absolute_difference_as_percent_of_the_mean_size": 8.0, "mean_absolute_difference_in_changes_between_members_as_percent_of_their_mean_size": 45.3}}}, {"quantity": "the polarisation that reverses across the cation planes, in μC/cm²", "methods_and_checks": ["DFT, from structures that the learned potential PET-MAD proposed. Each semilocal functional has its own relaxations, and any other method is a single point on those of r²SCAN+rVV10. The nearest checks against measurements follow, for r²SCAN+rVV10. The polarisation by the tetragonal route, against spontaneous ones inferred from Y-doped HfO2 films: 12% off on 3 values (mark 20%). This met our marks. That polarisation, against √3 times the remanent one of (111) HfO2 films with Ce, Y or Zr: 2.1 times as large on 5 values (mark 20%); the changes are 46% off; 2 of 2 go the right way. This missed our marks. A remanent value counts only the part of a film that is polar and switches."], "members": [{"member": "Al", "r²SCAN+rVV10": 80.2, "r²SCAN": 85.0, "PBEsol": 78.7, "LDA": 73.0}, {"member": "Sc", "r²SCAN+rVV10": 67.4, "r²SCAN": 69.2, "PBEsol": 67.3, "LDA": 66.9}, {"member": "Y", "r²SCAN+rVV10": 66.8, "r²SCAN": 68.5, "PBEsol": 66.7, "LDA": 66.4}, {"member": "La", "r²SCAN+rVV10": 67.1, "r²SCAN": 70.3, "PBEsol": 67.2, "LDA": 66.9}], "agreement": {"margin": 0.3, "all methods": {"on_each_member's_sign": {"agree": 4, "disagree": 0}, "on_each_pair's_order": {"agree": 4, "disagree": 0, "too_close_to_tell": 2}}, "r²SCAN against r²SCAN+rVV10": {"on_each_member's_sign": {"agree": 4, "disagree": 0}, "on_each_pair's_order": {"agree": 4, "disagree": 0, "too_close_to_tell": 2}, "mean_difference": 2.88, "mean_absolute_difference_as_percent_of_the_mean_size": 4.1, "mean_absolute_difference_in_changes_between_members_as_percent_of_their_mean_size": 26.4}, "PBEsol against r²SCAN+rVV10": {"on_each_member's_sign": {"agree": 4, "disagree": 0}, "on_each_pair's_order": {"agree": 4, "disagree": 0, "too_close_to_tell": 2}, "mean_difference": -0.4, "mean_absolute_difference_as_percent_of_the_mean_size": 0.6, "mean_absolute_difference_in_changes_between_members_as_percent_of_their_mean_size": 11.9}, "LDA against r²SCAN+rVV10": {"on_each_member's_sign": {"agree": 4, "disagree": 0}, "on_each_pair's_order": {"agree": 4, "disagree": 0, "too_close_to_tell": 2}, "mean_difference": -2.07, "mean_absolute_difference_as_percent_of_the_mean_size": 2.9, "mean_absolute_difference_in_changes_between_members_as_percent_of_their_mean_size": 52.1}}}]}